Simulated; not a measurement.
{"formula": "ThCo5", "space_group": "P6/mmm", "property": "electric field gradients and quadrupole couplings", "method": {"name": "r²SCAN", "program": "dft", "known_error": "In our tests on 74 crystals, none a known magnet or with a U, 83 quadrupole couplings lay typically 10% from the measured ones, but small ones can be far off, and in four salts with nearly degenerate d orbitals Fe's Mössbauer splittings were mostly 1.6 to 3 times too large."}, "notes": ["The gradients are for atoms at rest. Vzz is the tensor's principal value of largest size. A coupling is the size of eQVzz/h, for the isotope's tabulated quadrupole moment Q (Stone, IAEA, INDC(NDS)-0833, 2021). A site's number counts its element's sites in the structure's order.", "Spin–orbit coupling is left out, which can move the gradients at and beside Th. In our tests it moved some heavy elements' by next to nothing, and Bi's in Bi₂Se₃ by over half.", "We haven't compared a gradient at Th with measurement, so the known error doesn't cover it.", "The gradients are those of the magnetic state, whose order, uneven filling of the orbitals or slight distortion can give a site a gradient or an asymmetry that the structure's symmetry forbids. Where it makes a site's atoms differ, the largest is given. An NQR line leaves out the hyperfine field of that order, which would split it.", "The remaining notes are on the crystal's structure and ground state.", "A real form can lie above another if it is made at high pressure or temperature. DFT can also misrank two forms, as r²SCAN puts rutile above anatase, and hcp Co above bcc.", "r²SCAN puts the magnetic metals Cr, Fe and Co too low in energy beside many of their compounds, so one that has been made can seem unstable, most of all where that element is among its competing phases.", "r²SCAN can give a metal moments that are too large, or that the real one lacks, and can choose the wrong order."], "caution": "Some of these results are doubtful; see the notes after them.", "values": {"sites": {"Th": {"Vzz_1e21_V_per_m2": 15.2, "asymmetry": 0.0, "isotope": "229Th", "quadrupole_coupling_size_MHz": 1146, "highest_NQR_line_MHz": 344}, "Co1": {"Vzz_1e21_V_per_m2": -0.02}, "Co2": {"Vzz_1e21_V_per_m2": 5.61, "asymmetry": 0.81, "Vzz_axis": "at right angles to c", "isotope": "59Co", "quadrupole_coupling_size_MHz": 56.9, "highest_NQR_line_MHz": 11.3}}}, "structure": {"cell": {"a": 4.953, "c": 3.992}, "sites": [["Th", "1a", 0, 0, 0], ["Co", "2c", "1/3", "2/3", 0], ["Co", "3g", 0.5, 0, 0.5]], "relaxed_in": "r²SCAN", "starting_structure": "a measured one from the Crystallography Open Database"}, "ground_state": {"method": "r²SCAN", "program": "dft", "energy_above_hull_meV_per_atom": 39, "magnetic_order": "ferromagnetic"}, "notes_on_the_results": {"notes": ["By Löwdin's projections, Co1's d orbitals hold 7.80 electrons, and dxy + dx²−y² − (dxz + dyz)/2 − dz² is +0.23, with z along the axis of Vzz; Co2's d orbitals hold 7.75 electrons, and dxy + dx²−y² − (dxz + dyz)/2 − dz² is −0.02, with z along the axis of Vzz. These counts move charge from anions to cations, so they compare only between sites with like neighbours, and to about 0.03 electron. A positive imbalance makes Vzz more positive, but uneven p orbitals, which aren't counted, often outweigh it.", "At Th, a coarser mesh of k-points may change the gradient by up to a quarter, or by 0.04 × 10²¹ V/m² where it is small.", "At Co1 the asymmetry comes out as 0.00, with Vzz along c, and 59Co's coupling and highest NQR line as 0.191 and 0.041 MHz. Only Vzz is given as a value, and it shows only that the gradient is near zero, since in a metal so small a one may be mostly the k-mesh's noise.", "Where the asymmetry is near 1, Vzz's sign and axis say little.", "The remaining notes are on the crystal's structure and ground state.", "Another structure of this formula, one built by analogy with a form of LaCo₅, in space group Imma, lies 20 meV per atom below the crystal."]}, "run_times": {"this_property": ["r²SCAN single point with electric field gradients (6 atoms, 6,069 k-points, spin-polarised): 44 s on 16 vCPUs (AMD EPYC).", "r²SCAN single point with electric field gradients (6 atoms, 2,704 k-points, spin-polarised): 81 s on 4 vCPUs (AMD EPYC).", "r²SCAN single point (6 atoms, 1,300 k-points, spin-polarised): 59 s on 4 vCPUs (AMD EPYC).", "Together these used 21 vCPU-minutes."]}}